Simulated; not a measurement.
{"property": "capture of carriers at a defect's level", "host": "wurtzite GaN", "formula": "GaN", "space_group": "P6_3mc", "defect": "As on a site of N next to Sc on a site of Ga", "symbol": "As_N–Sc_Ga", "level": "(+1/0)", "series": ["Capture at the levels of As_N–Sc_Ga in wurtzite GaN", "Capture at the (+1/0) level of As_N in wurtzite GaN, alone and with a neighbouring defect", "Capture at the (+1/0) level of Sc_Ga in wurtzite GaN, alone and with a neighbouring defect"], "method": "Every value is calculated by DFT, and not measured, in our plane-wave PAW DFT code. Each is under its method's name: the screened hybrid HSE06; DD-r²SCAN, which is r²SCAN with a share of 1/ε∞ = 0.184 of unscreened exact exchange; the middle-range hybrid HISS; or plain r²SCAN, whose gap is too narrow. The cell has 156 sites, on r²SCAN's lattice, with one mean-value k-point and smooth cutoffs centred on 480 eV (HSE06 and HISS) and 510 eV (DD-r²SCAN and r²SCAN). Each charge's start came from a search of many sites, shapes and spins in r²SCAN and HSE06, on an earlier build. HSE06 relaxed those starts. To find two states that a downhill path joins, one charge's structure is then given the other charge and relaxed. Each method relaxed both states at those spins, and followed each along the line through the minima, with closed shells kept unpolarised. Lower electronic states were searched for at both minima's structures, and not at the other points. The points take a looser SCF tolerance than the default, which moved a test's energy by under 0.2 meV. Where the carrier leaves its orbital on the defect, the difference of the two curves is extended as a straight line. Levels have Kumagai and Oba's correction (Phys. Rev. B 89, 195205), and count from that method's own band edges. The ions beyond the cell are added, as a second vibration that a point charge displaces, to the relaxation energies, Huang–Rhys factors, light, barriers and cross-sections. Cross-sections follow Alkauskas, Yan and Van de Walle (Phys. Rev. B 90, 075202), on each method's anharmonic curves. All take HSE06's electron–phonon coupling with the bands within 26 meV of the edge, uncorrected for the cell's charge, and a point charge's Sommerfeld factor at HSE06's harmonic mean mass. That analysis is by our own code. There is no spin–orbit coupling, dispersion term, vibrational entropy or narrowing of the gap by vibrations.", "lab_check": {"result": "This kind missed most of the marks that were set before it was compared with measurements. Only its levels passed. The figures are HSE06's, mostly for Si, Ge and GaN, and no gate oxide or silicon nitride was checked.", "levels": "Passed in HSE06 and DD-r²SCAN, and missed in the other two. 55 of 57 were found, and missed by 0.13 eV on average (10% of the gap), and by up to 0.67. DD-r²SCAN's missed by 0.13, HISS's by 0.18 and r²SCAN's by 0.28. Differences within a host missed by 0.14 eV, which is 90% of their mean size, though those over 0.2 eV had the right sign in 93% of pairs. The only three in oxides (Ga₂O₃ and ZnO) were all about 0.4 eV too shallow (34 to 71% of their depth). HSE06's gaps of GaN and AlN are 8% too narrow, and the other hybrids' 5 to 16% too wide. Oxides' gaps may be further off.", "relaxation_energies": "Missed. 20 were too large by 0.17 eV on average (53% of the measured mean), as an offset and not a factor, and the other hybrids' were larger still. In GaN about 0.07 eV of that comes from how the measured ones are defined. Changes within a host were good to 28%, and those over 0.1 eV had the right sign in 96% of pairs. Ten phonon energies were 37% too low, largely as they leave out the ions beyond the cell.", "light": "Missed. All 16 energies were too low, by 0.45 eV on average (17%; DD-r²SCAN's missed by 12% and HISS's by 11%) and by up to 1.3 in ZnO, though changes over 0.2 eV within a host all had the right sign. Ten widths in GaN were within 11% on average, but their order was unreliable.", "cross_sections": "Missed badly. 30 of 44 got a value. The 16 that release under three times their relaxation energy were off by a median factor of 10, and by up to 10⁵. The other 14 were off by a median factor of about 6,000, and by up to 10¹⁰ or more, nearly all too low, as were all 7 at attractive centres.", "barriers": "Missed. The cross-sections' own had a value for only 11, which missed by 0.02 eV on average, or as much as their size. Of the 16 classical barriers on the curves, 8 were under 0.1 eV, and the rest were 0.12 to 2.3 eV. So a high barrier or a small cross-section here doesn't show that the real capture is slow."}, "known_error": "A random sample, of 69 levels of 25 defects, was repeated in HSE06 in a cell about twice as large, at one k-point. In gaps over 2 eV the levels moved by 0.3% of the gap on average, the relaxation energies by 1.5% of their mean and the barriers by 5% of theirs. In narrower gaps those were 1.3%, 7% and 27%, the last mostly in a few cases. Cross-sections typically moved under twofold, but at worst by over 10⁵ (in Ge). By the later, fuller set of those repeats, about one in nine distances between the minima, and one in seven Huang–Rhys factors, moved by 10% or more. Searching 26 crossings in all coordinates changed their barriers by about 20% of their mean, and lowered 5 by over 0.1 eV. In a small cell, VASP's HSE06 repeated 172 sums of the two relaxation energies to 0.3% of their mean in the wider gaps, and to 0.5% in the narrower. In one more it ended in another electronic state, and was 55% higher. A barrier that rests on an extended curve is rough. Searching 61 defects again, with three times the random moves, found a lower state at 7 of their 183 stable charges (4%).", "definitions": "Q is the mass-weighted distance along the straight line from the higher charge's minimum (x = 0) to the lower's (x = 1). A charge's relaxation energy is its energy at the other's structure above its own minimum. Its phonon energy is from the cell's curvature along Q about that minimum, and its Huang–Rhys factor counts the phonons in its relaxation. A barrier on the curves is the least classical energy at which the two states meet, with the carrier at its band's edge. Tunnelling or a crossing off the line can make a real activation energy far lower, and a repulsive centre's field adds to it. Marcus's is (released − λ)²/4λ, for the mean relaxation energy λ, where the two are within twofold. A capture is inverted if it releases more than the final charge's relaxation energy. Light's energies are vertical ones, between the level and that band's edge. They're given where they lie in the gap and both charges keep the carrier on the defect, and don't show that it glows. A width is at half height, for a Gaussian. It takes one vibration along the line for all those in the cell, and so is narrower than they would give wherever soft and stiff ones both take part. A cross-section is for direct capture by many phonons alone, into one final structure, and is the coefficient over √(3kT/m), with the density-of-states mass. It leaves out capture through excited or hydrogen-like states, other vibrations, Auger capture and light, so a real one can be far larger. The carrier is taken to be in its band, though many oxides trap holes by themselves. A host's atom between the sites, with an empty site beside it, has sometimes just swung aside by about 1 Å, with its bonds whole. A small v is a vacancy.", "band_gap_eV": {"HSE06": 3.21, "DD-r²SCAN": 3.69, "HISS": 4.06, "r²SCAN": 2.36}, "level_above_valence_band_eV": {"HSE06": 0.51, "DD-r²SCAN": 0.7, "HISS": 0.78, "r²SCAN": 0.13}, "distance_between_the_minima_u½Å": {"HSE06": 1.46, "DD-r²SCAN": 1.47, "HISS": 1.82, "r²SCAN": 1.21}, "longest_move_of_an_atom_Å": {"HSE06": 0.08, "DD-r²SCAN": 0.08, "HISS": 0.1, "r²SCAN": 0.07}, "part_of_each_relaxation_energy_from_ions_beyond_the_cell_eV": 0.14, "states": [{"charge": 1, "net_spin_μB": 1, "structure_in_HSE06": "One As lies on a 4-fold site of N, with 3 Ga at 2.30 to 2.38 Å and 1 Sc at 2.51 Å. One Sc lies 0.79 Å from a 4-fold site of Ga, with 4 N at 2.04 to 2.32 Å and 1 As at 2.51 Å. Those two atoms are 2.51 Å apart.", "relaxation_is_a_rough_one_from_an_extended_curve_in": "r²SCAN", "relaxation_energy_eV": {"HSE06": 0.43, "DD-r²SCAN": 0.44, "HISS": 0.57, "r²SCAN": 0.3}, "phonon_energy_meV": {"HSE06": 34, "DD-r²SCAN": 35, "HISS": 33, "r²SCAN": 30}, "Huang_Rhys_factor": {"HSE06": 9.9, "DD-r²SCAN": 10.0, "HISS": 15.0, "r²SCAN": 6.6}}, {"charge": 0, "net_spin_μB": 0, "structure_in_HSE06": "One As lies on a 4-fold site of N, with 3 Ga at 2.27 Å and 1 Sc at 2.48 Å. One Sc lies 0.71 Å from a 4-fold site of Ga, with 4 N at 2.05 to 2.41 Å and 1 As at 2.48 Å. Those two atoms are 2.48 Å apart.", "relaxation_energy_eV": {"HSE06": 0.51, "DD-r²SCAN": 0.52, "HISS": 0.65, "r²SCAN": 0.37}, "phonon_energy_meV": {"HSE06": 38, "DD-r²SCAN": 39, "HISS": 37, "r²SCAN": 37}, "Huang_Rhys_factor": {"HSE06": 11.0, "DD-r²SCAN": 11.0, "HISS": 15.0, "r²SCAN": 7.9}}], "electron_capture": {"reaction": "As_N–Sc_Ga(+1) + e⁻ → As_N–Sc_Ga(0)", "centre": "attractive", "energy_released_eV": {"HSE06": 2.71, "DD-r²SCAN": 2.99, "HISS": 3.28, "r²SCAN": 2.23}, "Marcus's_barrier_eV": {"HSE06": "over 2.5", "DD-r²SCAN": "over 2.5", "HISS": "over 2.5", "r²SCAN": "over 2.5"}, "emitted_light_eV": {"HSE06": 2.2, "DD-r²SCAN": 2.47, "HISS": 2.63, "r²SCAN": 1.86}, "its_width_at_0_K_eV": {"HSE06": 0.39, "DD-r²SCAN": 0.4, "HISS": 0.42, "r²SCAN": 0.36}, "absorbed_light_that_frees_the_carrier_eV": {"HSE06": 3.13, "DD-r²SCAN": 3.43, "HISS": 3.85}, "doubts_on_the_cross_section": "In HSE06 the capture releases over three times its relaxation energy, where one vibration gives far too little, and other routes usually take over. The coupling along the line is very weak, as it is where symmetry forbids it, so other vibrations, or a band just past the edge, may carry the capture. An attractive centre often captures much faster through its hydrogen-like states.", "direct_multiphonon_cross_section_at_300_K_cm²": {"HSE06": "under 1e-24", "DD-r²SCAN": "under 1e-24", "HISS": "under 1e-24", "r²SCAN": "under 1e-24"}, "in_HSE06": {"coupling_eV_per_u½Å": 0.001, "coupling_taken_at": "As_N–Sc_Ga(0)", "Sommerfeld_factor_at_300_K": 7.4}}, "hole_capture": {"reaction": "As_N–Sc_Ga(0) + h⁺ → As_N–Sc_Ga(+1)", "centre": "neutral", "energy_released_eV": {"HSE06": 0.51, "DD-r²SCAN": 0.7, "HISS": 0.78, "r²SCAN": 0.13}, "barrier_rests_on_an_extended_curve_in": "HSE06, DD-r²SCAN, HISS and r²SCAN", "barrier_on_the_curves_eV": {"HSE06": 0.0, "DD-r²SCAN": 0.05, "HISS": 0.02, "r²SCAN": 0.03}, "Marcus's_barrier_eV": {"HSE06": 0.0, "DD-r²SCAN": 0.02, "HISS": 0.01, "r²SCAN": 0.03}, "emitted_light_eV": {"HSE06": 0.08, "DD-r²SCAN": 0.26, "HISS": 0.2}, "absorbed_light_that_frees_the_carrier_eV": {"HSE06": 1.02, "DD-r²SCAN": 1.22, "HISS": 1.43, "r²SCAN": 0.51}, "doubts_on_the_cross_section": "A value over 3.2e-14 cm² passes what s-wave scattering allows at 300 K, so it only shows that the capture is very fast.", "direct_multiphonon_cross_section_at_300_K_cm²": {"HSE06": 4e-14, "DD-r²SCAN": 1.7e-14, "HISS": 3.7e-14, "r²SCAN": 1.3e-14}, "its_range_among_the_hybrids_in_decades": 0.4, "in_HSE06": {"coupling_eV_per_u½Å": 0.069, "coupling_taken_at": "As_N–Sc_Ga(+1)", "Sommerfeld_factor_at_300_K": 1.0, "coefficient_at_300_K_cm³_per_s": 4.1e-07, "cross_section_cm²": {"150 K": 5.8e-14, "450 K": 3.2e-14}, "its_activation_energy_near_300_K_eV": -0.01}}, "agreement_between_methods": {"the_level_lies": {"in the gap's lower half": "HSE06, DD-r²SCAN, HISS and r²SCAN"}, "the_lower_barrier_on_the_curves_is": {"the hole's": "HSE06, DD-r²SCAN, HISS and r²SCAN"}, "the_electron's_capture_is": {"inverted": "HSE06, DD-r²SCAN, HISS and r²SCAN"}, "the_hole's_capture_is": {"inverted": "HSE06, DD-r²SCAN and HISS", "not inverted": "r²SCAN"}, "range_of_λ_among_the_hybrids_as_percent_of_its_mean": 27}, "atoms_in_HSE06": {"orbital_that_takes_the_carrier": "By Löwdin's projections at x = 0.5 and one k-point, which can make like atoms differ, it has 37% on As1 (mostly p), 8% on N6 (mostly p), 7% on Ga3 (mostly p), 6% on N5 (mostly p) and 5% on N7 (mostly p), and 10% on the half of the atoms that is furthest from the defect.", "bonds_and_near_distances_that_change_most_Å_from_+1_to_0": ["Ga3–As1 2.380 → 2.267", "N4–Sc1 2.323 → 2.407", "Ga2–As1 2.320 → 2.267", "Ga5–N6 1.967 → 1.921", "Ga3–N8 1.899 → 1.941", "N5–Ga4 1.953 → 1.919"], "columns": "atom | place at x = 0, in Å from the defect's middle | move to x = 1, in Å | moments at x = 0 and 1, in μB | Bader charges likewise", "nearest_atoms": ["As1 | -0.01 -0.01 1.25 | 0.01 0.01 0.05 | 0.38 0.00 | -0.86 -1.13", "Sc1 | 0.01 0.01 -1.25 | 0.00 0.01 0.08 | 0.01 0.00 | 1.87 1.86", "N1 | 1.77 1.02 -1.21 | 0.01 0.00 -0.01 | 0.02 0.00 | -1.72 -1.73", "N2 | 0.01 -2.03 -1.22 | 0.00 0.00 0.00 | 0.01 0.00 | -1.72 -1.73", "N3 | -1.76 1.03 -1.22 | -0.01 0.00 0.00 | 0.01 0.00 | -1.72 -1.73", "Ga1 | 0.03 -2.09 2.22 | -0.03 0.02 -0.02 | 0.02 0.00 | 1.50 1.48", "Ga2 | -1.79 1.10 2.24 | -0.01 -0.06 -0.03 | 0.04 0.00 | 1.50 1.48", "N4 | 0.01 0.01 -3.58 | 0.00 0.00 0.00 | 0.00 0.00 | -1.72 -1.73", "Ga3 | 1.85 1.09 2.26 | -0.04 -0.05 -0.05 | 0.09 0.00 | 1.51 1.48", "N5 | -3.21 0.02 1.49 | -0.06 0.00 0.00 | 0.07 0.00 | -1.65 -1.68", "N6 | 3.23 0.01 1.49 | 0.06 0.01 0.00 | 0.09 0.00 | -1.64 -1.68", "N7 | 1.63 2.82 1.49 | 0.03 0.02 0.00 | 0.05 0.00 | -1.65 -1.68", "N8 | 1.62 0.94 4.14 | 0.01 0.00 0.00 | 0.03 0.00 | -1.67 -1.68", "Ga4 | -4.82 0.93 2.12 | -0.02 0.00 0.00 | 0.01 0.00 | 1.69 1.69", "Ga5 | 4.84 0.94 2.14 | 0.01 0.00 0.00 | 0.01 0.00 | 1.68 1.69"]}, "curves_in_HSE06": {"columns": "x | Q in u½Å | the cell's energy in eV above its own minimum, of As_N–Sc_Ga(+1) | of As_N–Sc_Ga(0). Brackets mark a point that the curve leaves out, as one charge's electrons are changing their state there or before it, and a dash one that wasn't obtained.", "points": ["-2.97 | -4.35 | 2.595 | 5.176", "-2.17 | -3.18 | 1.397 | 3.402", "-1.42 | -2.08 | 0.599 | 2.034", "-0.69 | -1.01 | 0.142 | 1.019", "0.00 | 0.00 | 0.000 | 0.365", "0.25 | 0.37 | 0.018 | 0.207", "0.50 | 0.73 | 0.073 | 0.093", "0.75 | 1.10 | 0.162 | 0.023", "1.00 | 1.46 | 0.284 | 0.000", "2.24 | 3.28 | – | 0.608", "2.87 | 4.20 | – | 1.409", "3.52 | 5.15 | – | 2.610"]}, "host_crystal": {"primitive_cell_Å": ["3.1839 0.0000 0.0000", "-1.5920 2.7574 0.0000", "0.0000 0.0000 5.1846"], "supercell_matrix": [[3, -1, 1], [-2, -3, 2], [1, -2, -2]], "nearest_image_Å": 12.6, "means_over_directions_in_r²SCAN": {"optical_permittivity": 5.43, "static_permittivity": 9.95, "mean_longitudinal_optical_phonon_meV": 91}, "masses_of_one_band_and_valley_in_HSE06": {"electron": {"density_of_states": 0.2, "harmonic_mean": 0.2}, "hole": {"density_of_states": 1.4, "harmonic_mean": 0.51}}}, "notes_on_the_results": {"notes_with_values_in_HSE06_unless_they_name_another_method": ["In the search for starts this pair at +1 and 0 lay above its separated parts at every Fermi level, so there it isn't bound, and would last only while they can't move."]}, "run_times": ["HSE06 relaxation and search for lower electronic states in our DFT code, 3 runs (156 atoms): 23 to 47 s each on one H100.", "HSE06 in our DFT code: both charges' relaxations, the points of both curves, and the searches for lower electronic states (156 atoms): 176 s on one H100.", "HSE06 relaxation of the perfect supercell, and band edges in the primitive cell, in our DFT code (156 atoms): 19 s on one H200.", "HSE06 electron–phonon couplings with the band edges in our DFT code (156 atoms): 133 s on one H100.", "DD-r²SCAN in our DFT code: both charges' relaxations, the points of both curves, and the searches for lower electronic states (156 atoms): 214 s on one H100.", "DD-r²SCAN relaxation of the perfect supercell, and band edges in the primitive cell, in our DFT code (156 atoms): 17 s on one H200.", "HISS in our DFT code: both charges' relaxations, the points of both curves, and the searches for lower electronic states (156 atoms): 307 s on one H100.", "HISS relaxation of the perfect supercell, and band edges in the primitive cell, in our DFT code (156 atoms): 28 s on one H200.", "r²SCAN in our DFT code: both charges' relaxations, the points of both curves, and the searches for lower electronic states (156 atoms): 817 s on 32 vCPUs (AMD EPYC 9755).", "r²SCAN relaxation of the perfect supercell, and band edges in the primitive cell, in our DFT code (156 atoms): 12 s on one H200."]}